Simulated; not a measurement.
{"formula": "Rh2IrS6", "space_group": "C2/m", "property": "plasma frequency and Fermi velocity", "method": {"name": "r²SCAN", "program": "The DFT code and BoltzTraP2 26.3.1", "known_error": "In our tests on 28 metals, its plasma frequencies missed the measured ones by 13% in the median and were mostly too high, most of all in the magnets Fe and FeSn, at 1.7 and 2.6 times the measured."}, "notes": ["BoltzTraP2 interpolated the bands from 388 irreducible k-points. The sums over the Fermi surface are at 300 K, without spin–orbit coupling. The plasma frequency is Drude's, unscreened. All electrons are taken to have one mean free path λ, which isn't calculated. Correlations that make electrons heavier are left out."], "values": {"plasma_frequency_eV": 1.75, "rms_fermi_velocity_1e5_m_per_s": 2.69, "resistivity_times_mean_free_path_1e-16_ohm_m2": 45.9, "lowest_plasma_frequency_eV": 1.33, "highest_plasma_frequency_eV": 2.24, "resistivity_times_mean_free_path_along_best_axis_1e-16_ohm_m2": 30.1, "resistivity_times_mean_free_path_along_worst_axis_1e-16_ohm_m2": 75.6}, "structure": {"cell": {"a": 17.717, "b": 3.557, "c": 4.673, "beta": 90.18}, "sites": [["Rh", "4i", 0.3403, 0, 0.5124], ["Ir", "2a", 0, 0, 0], ["S", "4i", 0.1222, 0, 0.1973], ["S", "4i", 0.2191, 0, 0.7413], ["S", "4i", 0.4594, 0, 0.2978]], "relaxed_in": "r²SCAN", "starting_structure": "a calculated one from the Open Quantum Materials Database"}, "ground_state": {"method": "r²SCAN", "program": "dft", "energy_above_hull_meV_per_atom": 43, "magnetic_order": "none"}, "notes_on_the_results": {"notes": ["The plasma frequency is 2.24 eV along b, 1.56 at 25° from c and 1.33 at 10° from [101], with a root mean square of 1.75. On their own k-mesh, these sums have 0.26 states per eV and atom at the Fermi level.", "The resistivity times λ is 30.1 × 10⁻¹⁶ Ω m² along b, 52.8 at 26° from c and 75.6 at 11° from [101], with a harmonic mean of 45.9."]}, "run_times": {"this_property": ["r²SCAN single point with band energies, 3 runs (9 atoms, 336 k-points): from 9 s (bands at 138 k-points) to 15 s (bands at 388 k-points) on 16 vCPUs (Intel Xeon), summing to 35 s.", "BoltzTraP2, band interpolation and Boltzmann transport, 2 runs (9 atoms, 2 bands): 2 s (138 irreducible k-points) and 3 s (388 irreducible k-points) on 4 vCPUs (Intel Xeon).", "Together these used 9.7 vCPU-minutes."]}}